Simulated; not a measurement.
{"formula": "C17H18N2O", "space_group": "P-1", "property": "orbital make-up of the electronic states", "method": {"name": "r²SCAN+rVV10, with Löwdin's projections of the states", "program": "our DFT code", "known_error": "In our tests on 61 crystals, our DFT code and VASP agreed within 0.05 eV on a centre and 1 point on a share nine times in ten, but another choice of orbitals often changes a share by 10 to 60% of itself, and typically moves a centre by 0.1 eV, or by 0.3 for an early metal's d and 0.7 for a metal's p."}, "notes": ["Our DFT code projects the states on free atoms' orbitals, made orthogonal by Löwdin's method, and our own script averages over energy, so counts and shares are approximate.", "A shell's centre is the mean energy of the middle 80% of its filled states, over all its element's atoms, and its marks are the means around their 10% and 90% points. Its count includes its share of the bonds, so a formally empty shell has one too.", "Energies are from the valence-band top, and states are counted down to −12 eV. A shell may have gaps between its marks, so its centre is a mean and needn't be a level. Weight in a distant band can pull a mark far out, and the centre too.", "The shares of the highest filled and the lowest empty state are means over any states that are degenerate with them. Those within 0.3 eV can differ, since a flatter band nearby can outweigh that state.", "The rest of the states lies in shells that aren't named, such as most elements' outer s, or in no orbital, as between the atoms.", "The remaining notes are on the crystal's structure and ground state.", "In a crystal of molecules, the gap in r²SCAN+rVV10 was typically 35 to 45% narrower than by G₀W₀ in our tests."], "caution": "Some of these results are doubtful; see the notes after them.", "structure": {"cell": {"a": 8.938, "b": 9.042, "c": 9.631, "alpha": 75.06, "beta": 63.33, "gamma": 75.24}, "sites": [["C", "2i", -0.0073, 0.338, 0.1729], ["C", "2i", 0.033, 0.0784, 0.3079], ["C", "2i", 0.0598, 0.8062, 0.762], ["C", "2i", 0.0931, 0.2463, 0.7635], ["C", "2i", 0.1357, 0.3664, 0.1773], ["C", "2i", 0.175, 0.1058, 0.3154], ["C", "2i", 0.2265, 0.2509, 0.2514], ["C", "2i", 0.2336, 0.5156, 0.3716], ["C", "2i", 0.2406, 0.1141, 0.7379], ["C", "2i", 0.245, 0.6457, 0.4152], ["C", "2i", 0.2715, 0.0327, 0.8726], ["C", "2i", 0.3805, 0.4156, 0.2946], ["C", "2i", 0.3946, 0.9042, 0.8726], ["C", "2i", 0.402, 0.6792, 0.3834], ["C", "2i", 0.4129, 0.825, 0.0215], ["C", "2i", 0.4521, 0.419, 0.6951], ["C", "2i", 0.4617, 0.5491, 0.7399], ["H", "2i", -0.0199, 0.2033, 0.7831], ["H", "2i", -0.0083, 0.9667, 0.361], ["H", "2i", 0.0782, 0.5703, 0.882], ["H", "2i", 0.0632, 0.2952, 0.8671], ["H", "2i", 0.1207, 0.3357, 0.6588], ["H", "2i", 0.1109, 0.4901, 0.3981], ["H", "2i", 0.1714, 0.8294, 0.7646], ["H", "2i", 0.1292, 0.7199, 0.4774], ["H", "2i", 0.1777, 0.4781, 0.1246], ["H", "2i", 0.1907, 0.0708, 0.9847], ["H", "2i", 0.2451, 0.0164, 0.3727], ["H", "2i", 0.3101, 0.8741, 0.1209], ["H", "2i", 0.3288, 0.3958, 0.7199], ["H", "2i", 0.3475, 0.6261, 0.7986], ["H", "2i", 0.4113, 0.7786, 0.4208], ["H", "2i", 0.4137, 0.7003, 0.0408], ["H", "2i", 0.4671, 0.162, 0.9817], ["H", "2i", 0.4984, 0.1008, 0.3665], ["O", "2i", 0.3252, 0.0791, 0.6033], ["N", "2i", 0.3719, 0.2797, 0.2552], ["N", "2i", 0.4977, 0.1546, 0.2594]], "relaxed_in": "r²SCAN+rVV10", "starting_structure": "a measured one from the Crystallography Open Database"}, "values": {"filled_shells": {"C 2p": {"electrons_per_atom": 2.8, "centre_eV": -5.41, "lower_mark_eV": -9.8, "upper_mark_eV": -1.7}, "H 1s": {"electrons_per_atom": 0.7, "centre_eV": -6.26, "lower_mark_eV": -10.2, "upper_mark_eV": -3.9}, "O 2p": {"electrons_per_atom": 4.7, "centre_eV": -3.6, "lower_mark_eV": -7.2, "upper_mark_eV": -0.9}, "N 2p": {"electrons_per_atom": 3.4, "centre_eV": -6.47, "lower_mark_eV": -11.2, "upper_mark_eV": -0.8}}, "shares_within_0.3_eV_of_the_valence_band_top_percent": {"C 2p": 61, "N 2p": 31, "O 2p": 5, "H 1s": 1, "the rest": 2}, "shares_within_0.3_eV_of_the_conduction_band_bottom_percent": {"C 2p": 65, "O 2p": 14, "N 2p": 10, "H 1s": 8, "the rest": 5}, "shares_of_the_highest_filled_state_percent": {"C 2p": 61, "N 2p": 32, "O 2p": 5, "H 1s": 1, "the rest": 2}, "shares_of_the_lowest_empty_state_percent": {"C 2p": 64, "O 2p": 15, "N 2p": 10, "H 1s": 8, "the rest": 5}}, "ground_state": {"method": "r²SCAN+rVV10", "program": "our DFT code", "energy_above_hull_meV_per_atom": 187, "magnetic_order": "none"}, "notes_on_the_results": {"notes": ["What a shell has below the lowest energy that is counted, as in the 2s bands of N, O and F, is left out, so its count can be short. That limit may run through a band here, so the marks and centres of H 1s and N 2p may depend on it.", "The remaining notes are on the crystal's structure and ground state.", "Its volume ends 7% smaller than in the measured structure from which it began. The calculation leaves out thermal and zero-point expansion."]}, "run_times": {"this_property": ["Our DFT code, r²SCAN+rVV10 single point with density of states (76 atoms, 36 k-points, 7×7×7 k-mesh for the density of states): 13 min on 16 vCPUs (Intel Xeon)."]}}